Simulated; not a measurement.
{"series": "Knocking O, kicked with any ligands of its own, off bare Ru(0001), along the normal, after a modification (added O)", "what_changes": "the coverage, and with it the site", "about": "These values are gathered from the members' own records, and the series may have further members that aren't given here. A pair of members is compared in the methods that have both. The methods disagree on it if two put it in opposite orders, each by more than any stated margin, and it's otherwise too close to tell if one is within that margin. Signs are counted likewise. A percentage is null where the mean size is within the margin. Agreement between methods doesn't show that they're right.", "quantities": [{"quantity": "the least kick that takes it off, in eV", "methods_and_checks": ["Molecular dynamics in r²SCAN in VASP, on few k-points, with each threshold found to within 3%. Where surfaces are compared, each has one site, chosen for its few bonds to the host, and beside a foreign atom if any is. It needn't be the easiest site. A group's atoms all get the same velocity, and the threshold for a recoil of just one of them could be quite different. A sample was searched again in other functionals. Three thresholds in r²SCAN were checked against electron-beam damage. A threshold's largest part is the energy to free an atom, which was checked by 24 elements' cohesive energies, without zero-point or spin–orbit terms. In r²SCAN those are a mean of 0.36 eV (6%) off, and the differences between elements 0.51 eV (25%), of which 94% have the right sign. The three thresholds meet the marks that were set beforehand, but those differences miss theirs, of 20%, so a comparison between elemental solids is rough."], "members": [{"member": "1 in the cell, or 1.3 per nm²: O from atom 60, with 3 bonds to Ru", "r²SCAN": 6.36}, {"member": "3 in the cell, or 4.0 per nm²: O from atom 36, with 3 bonds to Ru", "r²SCAN": 6.29}, {"member": "4 in the cell, or 5.3 per nm²: O from atom 62, with 3 bonds to Ru", "r²SCAN": 5.51}, {"member": "6 in the cell, or 7.9 per nm²: O from atom 36, with 3 bonds to Ru", "r²SCAN": 5.65}, {"member": "9 in the cell, or 11.9 per nm²: O from atom 36, with 3 bonds to Ru", "r²SCAN": 5.25}, {"member": "12 in the cell, or 15.9 per nm²: O from atom 33, with 3 bonds to Ru", "r²SCAN": 4.76}, {"member": "18 in the cell, or 23.8 per nm²: O from atom 70, with 1 bond to Ru", "r²SCAN": 6.1}]}, {"quantity": "the frozen removal energy, in eV", "methods_and_checks": ["In VASP, on few k-points. The energy to take the kicked atoms far away with every atom frozen, theirs and the slab's, as single points on the r²SCAN structure. The slab and the free atoms are each neutral, and each the lowest that a few starting spins led to. The other methods start from r²SCAN's electronic states, and only rVV10 has long-range dispersion. Nothing relaxes, so it's more than a desorption energy. It can't be measured."], "members": [{"member": "1 in the cell, or 1.3 per nm²: O from atom 60, with 3 bonds to Ru", "r²SCAN": 6.18, "r²SCAN+rVV10": 6.3, "PBEsol": 6.89, "RPBE": 5.71}, {"member": "3 in the cell, or 4.0 per nm²: O from atom 36, with 3 bonds to Ru", "r²SCAN": 6.13, "r²SCAN+rVV10": 6.25, "PBEsol": 6.84, "RPBE": 5.68}, {"member": "4 in the cell, or 5.3 per nm²: O from atom 62, with 3 bonds to Ru", "r²SCAN": 5.37, "r²SCAN+rVV10": 5.5, "PBEsol": 6.12, "RPBE": 4.96}, {"member": "6 in the cell, or 7.9 per nm²: O from atom 36, with 3 bonds to Ru", "r²SCAN": 5.48, "r²SCAN+rVV10": 5.62, "PBEsol": 6.22, "RPBE": 5.04}, {"member": "9 in the cell, or 11.9 per nm²: O from atom 36, with 3 bonds to Ru", "r²SCAN": 5.06, "r²SCAN+rVV10": 5.2, "PBEsol": 5.79, "RPBE": 4.6}, {"member": "12 in the cell, or 15.9 per nm²: O from atom 33, with 3 bonds to Ru", "r²SCAN": 4.6, "r²SCAN+rVV10": 4.75, "PBEsol": 5.3, "RPBE": 4.1}, {"member": "18 in the cell, or 23.8 per nm²: O from atom 70, with 1 bond to Ru", "r²SCAN": 4.87, "r²SCAN+rVV10": 4.95, "PBEsol": 5.94, "RPBE": 5.05}], "agreement": {"margin": 0.1, "all methods": {"on_each_member's_sign": {"agree": 7, "disagree": 0}, "on_each_pair's_order": {"agree": 16, "disagree": 1, "too_close_to_tell": 4}}, "r²SCAN+rVV10 against r²SCAN": {"on_each_member's_sign": {"agree": 7, "disagree": 0}, "on_each_pair's_order": {"agree": 20, "disagree": 0, "too_close_to_tell": 1}, "mean_difference": 0.126, "mean_absolute_difference_as_percent_of_the_mean_size": 2.3, "mean_absolute_difference_in_changes_between_members_as_percent_of_their_mean_size": 3.5}, "PBEsol against r²SCAN": {"on_each_member's_sign": {"agree": 7, "disagree": 0}, "on_each_pair's_order": {"agree": 18, "disagree": 1, "too_close_to_tell": 2}, "mean_difference": 0.773, "mean_absolute_difference_as_percent_of_the_mean_size": 14.4, "mean_absolute_difference_in_changes_between_members_as_percent_of_their_mean_size": 15.9}, "RPBE against r²SCAN": {"on_each_member's_sign": {"agree": 7, "disagree": 0}, "on_each_pair's_order": {"agree": 16, "disagree": 1, "too_close_to_tell": 4}, "mean_difference": -0.364, "mean_absolute_difference_as_percent_of_the_mean_size": 7.7, "mean_absolute_difference_in_changes_between_members_as_percent_of_their_mean_size": 28.4}}}]}